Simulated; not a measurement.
{"material": "amorphous Si₆₃Al₂₁Y₁₀B₆ oxynitride with 46% N", "family": "silicate glasses and oxynitrides", "design": {"base": "Si", "second": "Y", "second_percent": 10, "third": "B", "third_percent": 6, "fourth": "Al", "fourth_percent": 21, "nitrogen": 46}, "nominal_atomic_percent": {"Al": 8.48, "B": 2.42, "N": 27.42, "O": 32.19, "Si": 25.45, "Y": 4.04}, "method": "One cell of this glass, which learned potentials quenched from the melt and DFT then relaxed. One cell's values scatter about the glass's. Springs kept the hot anions from pairing. So fast a quench leaves more disorder than a real glass has, and the composition may really crystallise or unmix. VASP then calculated the cells in r²SCAN+rVV10 at one k-point, without spin. A cell counts as relaxed if no force is over 0.15 eV/Å. A learned potential proposes how the ions follow a strain or a field, and directions in which it slides are pinned. That can leave one cell's modulus a fifth too high. The moduli are Voigt's averages, an upper bound. Neighbours are counted within 1.32 times the cation's usual distance to its three nearest anions, and their means are over the cations. The mean bond length averages each kind of bond's median. The formation energy is from the elements' crystals and molecules, whose runs had their own cutoff and k-meshes, with no correction. The electrons' responses are plain r²SCAN's. The spectrum is of independent electrons on a finer mesh, with the empty bands raised by HSE06's shift. Tauc's line is fitted where α is 30,000 to 200,000 per cm, and no gap is given where it ends well below the cells' lowest transitions. The index is at 633 nm, from ε∞ in a finite field, with that spectrum's dispersion.", "check_against_measurements": {"summary": "Against measurements on dense films and bulk glasses of oxides and oxynitrides, this method's mean error, and its root-mean-square error in a change, were: density 1% low and 5% (45 cases); Young's modulus 18% low and 21% (29 cases); index 1% high and 3% (34 cases); dielectric constant κ 3% low and 37% (76 cases); Tauc gap 13% low and 23% (31 cases, and 1 with no value). Over amorphous materials of all sorts, they were 1% high and 2% for 50 bond lengths, and 1% high and 13% for 53 coordination numbers. No formation energy or thermal conductivity was compared.", "properties": {"density": {"bar": "met", "least_change_taken_as_resolved": "12%"}, "Young's modulus": {"bar": "missed, with an error in a change of 21% (23% among films), against a bar of 11% and 64% for predicting no change", "least_change_taken_as_resolved": "26%"}, "refractive index": {"bar": "missed, with an error in a change of 4.1% among films, against a bar of 3.5% and 19% for predicting no change", "least_change_taken_as_resolved": "7%"}, "dielectric constant κ": {"bar": "missed, with an error in a change of 37% (45% among films), against a bar of 15% and 90% for predicting no change", "least_change_taken_as_resolved": "45%"}, "Tauc gap": {"bar": "missed, with an error in a change of 23%, against a bar of 9% and 39% for predicting no change", "least_change_taken_as_resolved": "26%"}, "mean bond length": {"bar": "missed, with an error in a change of 2.7% among films, against a bar of 2% and 22% for predicting no change", "least_change_taken_as_resolved": "4%"}, "mean coordination number": {"bar": "missed, with an error in a change of 13% (15% among films), against a bar of 10% and 69% for predicting no change", "least_change_taken_as_resolved": "17%"}}}, "caution": "Some of these results are doubtful; see the notes after them.", "atoms_in_the_cell": {"Al": 9, "B": 2, "N": 27, "O": 32, "Si": 25, "Y": 4}, "density_g_per_cm3": 2.922, "youngs_modulus_gpa": 128.462, "mean_coordination": 4.15, "mean_bond_length_angstrom": 1.802, "formation_energy_ev_per_atom": -2.137, "static_dielectric_constant": 7.209, "refractive_index": 1.777, "tauc_gap_ev": 5.073, "bulk_modulus_gpa": 88.982, "shear_modulus_gpa": 51.002, "electronic_dielectric_constant": 3.089, "hse06_gap_between_levels_at_gamma_ev": 4.48, "failures": [], "structure_from_the_learned_potential": {"cubic_cell_side_angstrom": 10.815, "positions_angstrom": {"Al": [[8.568, 6.554, 9.104], [8.713, 5.606, 6.77], [0.124, 5.857, 0.86], [6.557, 0.785, 9.402], [6.482, 7.808, 3.168], [1.765, 0.103, 1.618], [6.48, 0.469, 1.166], [8.314, 1.559, 3.158], [5.926, 6.043, 8.843]], "B": [[0.866, 8.413, 1.385], [1.803, 5.856, 9.502]], "N": [[5.587, 1.925, 5.017], [10.312, 0.726, 10.448], [8.256, 0.769, 1.527], [0.783, 9.563, 0.732], [0.767, 7.221, 1.929], [7.046, 7.291, 9.871], [3.593, 0.029, 4.546], [5.865, 10.601, 6.38], [1.967, 1.127, 8.798], [3.082, 5.642, 2.733], [6.087, 5.802, 2.927], [0.582, 4.733, 2.409], [2.941, 7.078, 6.475], [5.263, 0.822, 2.482], [8.111, 1.78, 6.212], [9.456, 5.508, 10.533], [4.656, 4.78, 7.469], [9.577, 2.789, 3.954], [0.213, 3.224, 9.449], [3.988, 3.079, 9.633], [9.743, 4.031, 6.812], [7.817, 4.635, 5.317], [9.286, 7.199, 7.563], [9.874, 3.085, 1.171], [3.61, 1.529, 6.977], [0.885, 8.342, 6.85], [6.487, 10.04, 10.581]], "O": [[6.333, 2.472, 8.531], [10.58, 9.29, 8.932], [8.717, 5.131, 2.743], [7.703, 0.231, 4.139], [10.248, 1.474, 7.686], [4.275, 5.892, 9.706], [1.582, 5.382, 10.786], [4.673, 5.508, 5.044], [1.764, 8.935, 4.428], [8.495, 2.688, 10.073], [5.493, 7.14, 7.327], [6.265, 4.535, 10.309], [1.195, 0.448, 3.24], [1.644, 7.154, 9.189], [3.323, 9.013, 8.334], [7.916, 0.226, 8.482], [1.788, 1.684, 0.63], [1.333, 0.352, 5.935], [9.026, 8.929, 0.058], [7.707, 7.16, 4.288], [7.514, 5.34, 8.116], [5.259, 8.979, 3.335], [7.014, 2.833, 2.976], [9.397, 9.963, 6.717], [1.071, 6.479, 4.57], [4.462, 3.529, 3.002], [2.15, 4.929, 8.555], [3.222, 10.038, 1.946], [6.122, 1.866, 0.071], [7.212, 7.943, 1.567], [4.788, 0.446, 9.105], [1.31, 2.884, 6.854]], "Si": [[7.385, 8.669, 0.077], [5.548, 2.263, 3.315], [10.146, 8.671, 7.463], [6.914, 0.743, 5.427], [3.716, 4.627, 8.836], [1.896, 1.384, 7.04], [10.759, 3.059, 7.72], [1.489, 6.075, 3.06], [9.13, 1.654, 0.469], [4.378, 6.194, 6.514], [4.36, 10.303, 3.06], [3.655, 1.518, 8.727], [1.649, 7.697, 5.484], [9.69, 3.794, 10.388], [1.904, 10.574, 4.518], [2.239, 7.956, 7.856], [0.877, 1.667, 10.003], [4.545, 5.21, 3.425], [5.731, 3.089, 9.916], [7.565, 5.58, 3.916], [10.3, 9.831, 10.418], [8.934, 0.621, 7.3], [8.955, 3.232, 5.487], [9.927, 3.875, 2.691], [4.53, 0.718, 5.79]], "Y": [[5.413, 9.213, 8.223], [2.563, 3.827, 1.349], [7.284, 5.741, 0.938], [6.207, 3.493, 6.621]]}}, "structure_relaxed_by_dft": {"cubic_cell_side_angstrom": 10.793, "positions_angstrom": {"Al": [[8.554, 6.543, 9.086], [8.695, 5.598, 6.751], [0.12, 5.862, 0.86], [6.536, 0.773, 9.381], [6.476, 7.788, 3.164], [1.755, 0.114, 1.612], [6.467, 0.455, 1.162], [8.312, 1.548, 3.152], [5.914, 6.032, 8.831]], "B": [[0.886, 8.413, 1.383], [1.783, 5.857, 9.48]], "N": [[5.58, 1.921, 5.009], [10.279, 0.727, 10.414], [8.237, 0.76, 1.524], [0.79, 9.555, 0.716], [0.772, 7.223, 1.934], [7.026, 7.274, 9.844], [3.584, 0.024, 4.54], [5.857, 10.584, 6.383], [1.959, 1.124, 8.784], [3.087, 5.639, 2.72], [6.085, 5.798, 2.924], [0.588, 4.733, 2.398], [2.932, 7.07, 6.458], [5.253, 0.81, 2.478], [8.102, 1.781, 6.211], [9.438, 5.512, 10.506], [4.622, 4.75, 7.445], [9.573, 2.773, 3.945], [0.215, 3.223, 9.424], [3.965, 3.072, 9.631], [9.731, 4.034, 6.798], [7.818, 4.628, 5.303], [9.246, 7.191, 7.538], [9.852, 3.083, 1.166], [3.601, 1.514, 6.97], [0.867, 8.319, 6.821], [6.46, 10.01, 10.558]], "O": [[6.295, 2.46, 8.514], [10.564, 9.278, 8.9], [8.712, 5.117, 2.737], [7.698, 0.229, 4.139], [10.247, 1.48, 7.663], [4.263, 5.886, 9.683], [1.576, 5.377, 10.765], [4.683, 5.482, 5.037], [1.757, 8.902, 4.401], [8.471, 2.701, 10.048], [5.473, 7.112, 7.318], [6.25, 4.524, 10.299], [1.182, 0.444, 3.236], [1.621, 7.155, 9.168], [3.298, 9.017, 8.315], [7.917, 0.242, 8.489], [1.775, 1.692, 0.634], [1.324, 0.332, 5.931], [9.01, 8.897, 0.046], [7.709, 7.156, 4.277], [7.49, 5.323, 8.094], [5.244, 8.947, 3.337], [7.011, 2.819, 2.969], [9.367, 9.953, 6.695], [1.056, 6.441, 4.566], [4.463, 3.521, 2.988], [2.135, 4.932, 8.53], [3.203, 10.009, 1.946], [6.112, 1.853, 0.077], [7.193, 7.924, 1.561], [4.772, 0.437, 9.094], [1.323, 2.881, 6.823]], "Si": [[7.368, 8.646, 0.072], [5.543, 2.251, 3.308], [10.113, 8.658, 7.436], [6.906, 0.739, 5.426], [3.696, 4.615, 8.819], [1.889, 1.371, 7.028], [10.756, 3.069, 7.699], [1.491, 6.069, 3.051], [9.105, 1.652, 0.467], [4.356, 6.169, 6.503], [4.348, 10.274, 3.058], [3.643, 1.509, 8.716], [1.637, 7.671, 5.466], [9.674, 3.798, 10.364], [1.895, 10.541, 4.511], [2.218, 7.955, 7.834], [0.865, 1.667, 9.98], [4.543, 5.201, 3.417], [5.71, 3.077, 9.909], [7.563, 5.574, 3.91], [10.282, 9.813, 10.39], [8.924, 0.631, 7.294], [8.954, 3.219, 5.477], [9.928, 3.862, 2.686], [4.524, 0.715, 5.783]], "Y": [[5.389, 9.182, 8.222], [2.568, 3.817, 1.332], [7.275, 5.718, 0.939], [6.212, 3.501, 6.622]]}}, "notes_on_the_results": {"known_limit": "Over the 6 cells of amorphous Si₆₃Al₂₁Y₁₀B₆ oxynitride with 46% N, 4 of the 15 B atoms have only two neighbours. The learned potential's fast quench often leaves such atoms, so boron's coordination here, and the properties that depend on it, needn't be a real glass's."}, "run_times": ["melt and quench on the learned potential PET-MAD-S 1.6 (with VASP's single points, to correct its pressure), 6 runs (99 to 104 atoms): 4,970 to 6,312 s each on 4 vCPUs (AMD EPYC).", "r²SCAN+rVV10 relaxation in VASP, 6 runs (99 to 104 atoms): 220 to 510 s each on 16 vCPUs (AMD EPYC, Intel Xeon).", "r²SCAN response to a field in VASP, 4 runs (99 to 104 atoms): 779 to 1,923 s each on 16 vCPUs (AMD EPYC, Intel Xeon).", "r²SCAN+rVV10 force constants in VASP, 4 runs (99 to 104 atoms): 449 to 936 s each on 16 vCPUs (AMD EPYC).", "r²SCAN+rVV10 elastic constants in VASP, 6 runs (99 to 104 atoms): 577 to 1,090 s each on 16 vCPUs (AMD EPYC, Intel Xeon).", "HSE06 levels in VASP, 4 runs (99 to 104 atoms): 141 to 313 s each on 16 vCPUs (AMD EPYC).", "r²SCAN optical spectrum in VASP, 4 runs (99 to 104 atoms): 543 to 1,032 s each on 16 vCPUs (AMD EPYC)."]}